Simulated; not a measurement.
{"formula": "Cs3Rb3BaI8", "space_group": "R-3m", "property": "electric field gradients and quadrupole couplings", "method": {"name": "r²SCAN+rVV10", "program": "dft", "known_error": "In our tests on 74 crystals, 83 quadrupole couplings of various elements lay typically 10% from the measured ones, and within 25% four times in five, though small ones can be far off."}, "notes": ["The gradients are for atoms at rest. Vzz is the tensor's principal value of largest size. A coupling is the size of eQVzz/h, for the isotope's tabulated quadrupole moment Q (Stone, IAEA, INDC(NDS)-0833, 2021). A site's number counts its element's sites in the structure's order.", "Spin–orbit coupling is left out, which can move the gradients at and beside I. In our tests it moved some heavy elements' by next to nothing, and Bi's in Bi₂Se₃ by over half.", "The remaining notes are on the crystal's structure and ground state.", "The gap of a halide in r²SCAN+rVV10 is typically 25 to 35% too narrow, by our tests.", "With spin–orbit coupling a gap in r²SCAN+rVV10 is usually too narrow, so it needn't be nearer the real one than the gap without."], "values": {"sites": {"Cs": {"Vzz_1e21_V_per_m2": -2.8, "asymmetry": 0.29, "isotope": "133Cs", "quadrupole_coupling_size_MHz": 0.232, "highest_NQR_line_MHz": 0.049}, "Rb": {"Vzz_1e21_V_per_m2": 0.83, "asymmetry": 0.48, "isotope": "87Rb", "quadrupole_coupling_size_MHz": 2.68, "highest_NQR_line_MHz": 1.39}, "Ba": {"Vzz_1e21_V_per_m2": 0.68, "asymmetry": 0.0, "isotope": "137Ba", "quadrupole_coupling_size_MHz": 3.9, "highest_NQR_line_MHz": 1.95}, "I1": {"Vzz_1e21_V_per_m2": 0.87, "asymmetry": 0.0, "Vzz_axis": "along c", "isotope": "127I", "quadrupole_coupling_size_MHz": 14.4, "highest_NQR_line_MHz": 4.32}, "I2": {"Vzz_1e21_V_per_m2": 1.23, "asymmetry": 0.74, "Vzz_axis": "at 13° to its shortest bond (to Ba)", "isotope": "127I", "quadrupole_coupling_size_MHz": 20.5, "highest_NQR_line_MHz": 5.65}}}, "structure": {"cell": {"a": 10.426, "c": 26.557}, "sites": [["Cs", "9d", 0.5, 0, 0.5], ["Rb", "9e", 0.5, 0, 0], ["Ba", "3a", 0, 0, 0], ["I", "6c", 0, 0, 0.2551], ["I", "18h", 0.157, 0.843, 0.0738]], "relaxed_in": "r²SCAN+rVV10", "starting_structure": "a calculated one from the Alexandria database"}, "ground_state": {"method": "r²SCAN+rVV10", "program": "dft", "energy_above_hull_meV_per_atom": 45, "magnetic_order": "none"}, "notes_on_the_results": {"notes": ["By Löwdin's projections, I1's p orbital along the axis of Vzz holds 1.86 electrons, and the two across it 1.86 each on average; I2's p orbital along the axis of Vzz holds 1.84 electrons, and the two across it 1.84 each on average. These counts move charge from anions to cations, so they compare only between sites with like neighbours, and to about 0.03 electron. In our tests an imbalance of under 0.2 electron followed the gradient poorly."]}, "run_times": {"this_property": ["r²SCAN+rVV10 single point with electric field gradients (15 atoms, 4×4×4 k-mesh): 12 s on 16 vCPUs (Intel Xeon).", "r²SCAN+rVV10 single point (15 atoms, 4×4×4 k-mesh): 33 s on 16 vCPUs (Intel Xeon).", "Together these used 12 vCPU-minutes."]}}